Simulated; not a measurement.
{"formula": "ZnGa2Te3Se", "space_group": "P1", "property": "Seebeck coefficient against doping and temperature", "of": {"carriers": "holes"}, "method": {"name": "Boltzmann equation at a constant relaxation time, on HSE06's bands with spin–orbit coupling, as our own script fitted them to its levels and r²SCAN's", "program": "The DFT code and BoltzTraP2 26.3.1", "known_error": "In our only tests with gaps over 1 eV in r²SCAN, on three oxides and TiCoSb, whose gaps reach 2.2 eV, it fell short of all 14 measured coefficients, typically by a third."}, "notes": ["BoltzTraP2 interpolated the bands from 587 k-points that symmetry leaves distinct, and misses further points near the edges by about 1 meV.", "Each mass is that of one parabolic band with as many holes and the same conductivity or Seebeck coefficient.", "The values without an axis are for grains of all orientations side by side. In so low a symmetry the axes are the conductivity's principal ones, which are found anew at each doping and temperature.", "While one sign of carrier conducts, the coefficient depends on how the relaxation time changes with energy, and not on its length. The second set of values has scattering in proportion to the density of states, which in doped crystals missed measurements by more, nearly always falling short, and sometimes had the wrong sign.", "Doping only moves the Fermi level in the static crystal's bands, which is crude at 10²¹ per cm³. Phonon drag and polarons are left out, and whether the crystal can be so doped or so heated isn't calculated.", "The remaining notes are on the crystal's structure and ground state.", "The gap in r²SCAN+rVV10 is typically 20 to 30% too narrow, by our tests.", "With spin–orbit coupling a gap in r²SCAN+rVV10 is usually too narrow, so it needn't be nearer the real one than the gap without."], "caution": "Some of these results are doubtful; see the notes after them.", "values": {"net_doping_per_cm3": [1e+18, 1e+19, 1e+20, 1e+21], "seebeck_coefficient_microvolt_per_K": {"300 K": [390, 208, 95, 38], "600 K": [530, 338, 178, 75], "900 K": [618, 422, 242, 107]}, "seebeck_coefficient_with_scattering_by_density_of_states_microvolt_per_K": {"300 K": [306, 127, 28, 10], "600 K": [422, 230, 81, 21], "900 K": [500, 305, 134, 35]}, "seebeck_coefficient_by_axis_microvolt_per_K": {"best conducting": {"300 K": [385, 202, 86, 38], "600 K": [518, 325, 168, 76], "900 K": [606, 410, 233, 106]}, "second": {"300 K": [390, 208, 96, 37], "600 K": [530, 338, 178, 74], "900 K": [617, 421, 241, 105]}, "third": {"300 K": [426, 246, 127, 40], "600 K": [580, 386, 213, 78], "900 K": [655, 458, 269, 110]}}, "conductivity_over_relaxation_time_1e18_per_ohm_m_s": {"300 K": [0.071, 0.65, 4.8, 37], "600 K": [0.053, 0.52, 4.5, 36], "900 K": [0.045, 0.45, 4.2, 34]}, "conductivity_over_relaxation_time_by_axis_1e18_per_ohm_m_s": {"best conducting": {"300 K": [0.11, 1.0, 6.8, 47], "600 K": [0.077, 0.75, 6.2, 46], "900 K": [0.062, 0.61, 5.6, 44]}, "second": {"300 K": [0.084, 0.78, 5.7, 44], "600 K": [0.063, 0.62, 5.4, 42], "900 K": [0.054, 0.53, 5.0, 40]}, "third": {"300 K": [0.017, 0.17, 1.8, 21], "600 K": [0.018, 0.19, 2.0, 20], "900 K": [0.019, 0.19, 2.0, 19]}}, "undoped_seebeck_coefficient_microvolt_per_K": {"900 K": -360}, "undoped_seebeck_coefficient_with_scattering_by_density_of_states_microvolt_per_K": {"900 K": -718}, "undoped_seebeck_coefficient_by_axis_microvolt_per_K": {"best conducting": {"900 K": -352}, "second": {"900 K": -310}, "third": {"900 K": -490}}, "undoped_conductivity_over_relaxation_time_1e18_per_ohm_m_s": {"900 K": 0.00022}, "undoped_conductivity_over_relaxation_time_by_axis_1e18_per_ohm_m_s": {"best conducting": {"900 K": 0.00031}, "second": {"900 K": 0.00025}, "third": {"900 K": 0.00012}}, "undoped_carriers_of_each_sign_per_cm3": {"900 K": 1600000000000000.0}, "fermi_level_below_the_valence_band_top_eV": {"300 K": [-0.05, 0.02, 0.13, 0.37], "600 K": [-0.18, -0.05, 0.09, 0.36], "900 K": [-0.33, -0.15, 0.04, 0.33]}, "conductivity_mass_in_electron_masses": {"300 K": [0.4, 0.43, 0.59, 0.76], "600 K": [0.53, 0.55, 0.62, 0.78], "900 K": [0.63, 0.63, 0.67, 0.82]}, "seebeck_mass_in_electron_masses": {"300 K": [0.45, 0.48, 0.73, 1.3], "600 K": [0.66, 0.69, 0.86, 1.3], "900 K": [0.87, 0.88, 0.98, 1.3]}, "highest_power_factor_over_relaxation_time_1e10_W_per_m_K2_s": {"300 K": 5.8, "600 K": 21, "900 K": 39}, "doping_at_that_power_factor_per_cm3": {"300 K": 4e+20, "600 K": 8e+20, "900 K": 8e+20}, "seebeck_coefficient_at_that_power_factor_microvolt_per_K": {"300 K": 60, "600 K": 85, "900 K": 116}, "with_a_coefficient_of_at_least_100_microvolt_per_K": {"highest_power_factor_over_relaxation_time_1e10_W_per_m_K2_s": {"300 K": 4.1, "600 K": 20}, "doping_at_that_power_factor_per_cm3": {"300 K": 8e+19, "600 K": 5e+20}, "seebeck_coefficient_at_that_power_factor_microvolt_per_K": {"300 K": 101, "600 K": 102}}, "gap_of_these_bands_eV": 1.58}, "structure": {"cell": {"a": 5.868, "b": 5.879, "c": 7.085, "alpha": 114.37, "beta": 113.48, "gamma": 90.86}, "sites": [["Zn", "1a", 0, 0, 0], ["Ga", "1a", 0.5206, 0.5226, 0.0012], ["Ga", "1a", 0.7549, 0.2819, 0.5158], ["Te", "1a", 0.1411, 0.121, 0.735], ["Te", "1a", 0.3788, 0.88, 0.2753], ["Te", "1a", 0.9136, 0.4189, 0.2733], ["Se", "1a", 0.6231, 0.6417, 0.7478]], "relaxed_in": "r²SCAN+rVV10", "starting_structure": "a calculated one from the Open Quantum Materials Database"}, "ground_state": {"method": "r²SCAN+rVV10", "program": "dft", "energy_above_hull_meV_per_atom": 12, "magnetic_order": "none"}, "notes_on_the_results": {"notes": ["The bands are r²SCAN's, corrected by a fit to HSE06's own levels at 44 k-points. Near the edges the fit misses a point that is left out of it by about 4 meV, on average.", "The bands have a gap of 1.58 eV, against a gap of 1.20 eV in r²SCAN with spin–orbit coupling.", "Within 0.3 eV of their top, the valence bands have maxima at Γ (one valley) and at Γ (one valley, 0.15 eV lower).", "The undoped values hang on the gap, and the coefficient above all on the assumption that electrons and holes have the same relaxation time. At 900 K they hold only for a perfect crystal, since a real one's defects can outnumber so few carriers. At 900 K the coefficient can be tens of μV/K off, since the sums count no state over 18 kT from the Fermi level. At 300 and 600 K the gap is too wide for the sums to give them.", "The highest power factor is sought among the dopings of 10¹⁷ to 10²¹ per cm³ that give the coefficient the carriers' own sign, and leave the Fermi level within 0.5 eV of the gap. At 300 and 600 K its coefficient is under 100 μV/K in size, so the carriers' own conduction of heat would leave a poor thermoelectric."]}, "run_times": {"this_property": ["r²SCAN single point (7 atoms, 4×4×4 k-mesh): 17 s on 4 vCPUs (AMD EPYC).", "r²SCAN single point (7 atoms, 240 k-points): 14 s on 16 vCPUs (AMD EPYC).", "r²SCAN single point with band energies (7 atoms, 4×4×4 k-mesh, bands at 196 k-points): 17 s on 16 vCPUs (AMD EPYC).", "r²SCAN single point with band energies (7 atoms, 4×4×4 k-mesh, bands at 29 k-points): 22 s on 4 vCPUs (AMD EPYC).", "r²SCAN+SOC single point with band energies, 7 runs (7 atoms, 4×4×4 k-mesh): from 22 s to 79 s (both of those: bands at 101 k-points) on 16 vCPUs, summing to 6.4 min.", "Gaussian-process model of a hybrid's correction to the bands, 3 runs: 3 s each on 4 vCPUs (AMD EPYC), summing to 9 s.", "HSE06+SOC single point with band energies, 2 runs (7 atoms, 3×3×3 k-mesh, light settings): 2.0 min (bands at 12 k-points) and 2.7 min (bands at 18 k-points) on 16 vCPUs (Intel Xeon).", "BoltzTraP2, band interpolation and Boltzmann transport (7 atoms, 14 bands, 587 irreducible k-points): 17 s on 4 vCPUs (AMD EPYC).", "BoltzTraP2, band interpolation and search for valleys (7 atoms, 14 bands, 587 irreducible k-points): 12 s on 4 vCPUs (AMD EPYC).", "Together these used 3.2 vCPU-hours."]}}